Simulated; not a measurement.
{"formula": "PuTcB4", "space_group": "Pbam", "property": "magnetic ground state among collinear orders", "method": {"name": "r²SCAN", "program": "dft", "known_error": "On compounds of Ce, Yb and the actinides in our tests, it told rightly whether a magnet has a net moment or is an antiferromagnet in 29 of 41, and gave moments to 30 of 43 that have no magnetic order."}, "notes": ["The moments are spins alone, and a site's is that within a sphere whose radius is about 0.4 of its atom's shortest bond.", "The values with spin–orbit coupling rest on a further run, with no atom moved and the spins started along c. All the others leave it out.", "A partly filled 5f shell has several states in r²SCAN, and a calculation can end in one that is up to 0.1 eV per atom above the lowest, with another gap and another ranking of the magnetic orders. In our tests, r²SCAN's volumes for metals with moments on plutonium ran from 6% too small to 10% too large.", "The moments on plutonium are the spins alone, without the orbital moment, which opposes the spin and is usually as large or larger. The real moments on plutonium, and their order, may be quite different, and in many such metals they vanish. With five 5f electrons plutonium's real moment is about 1 μB at most, and with six it is zero, so a larger spin here doesn't mean a larger real moment.", "The fillings of the 5f orbitals in these states weren't compared, so some of the difference between them may not be a coupling of the spins.", "DFT can miss strong correlation in the 5f bands of plutonium, so the real states at the Fermi level may be quite different.", "r²SCAN can give a metal moments that are too large, or that the real one lacks, and can choose the wrong order."], "caution": "Some of these results are doubtful; see the notes after them.", "structure": {"cell": {"a": 5.971, "b": 11.562, "c": 3.613}, "sites": [["Pu", "4g", 0.1252, 0.1506, 0], ["Tc", "4g", 0.1331, 0.4095, 0], ["B", "4h", 0.0235, 0.6915, 0.5], ["B", "4h", 0.1126, 0.5469, 0.5], ["B", "4h", 0.1372, 0.9688, 0.5], ["B", "4h", 0.2129, 0.8151, 0.5]], "relaxed_in": "r²SCAN", "starting_structure": "a calculated one from the Materials Project"}, "values": {"magnetic_order": "antiferromagnetic", "kind_of_order_is_decided_in_this_method": true, "net_moment_μB_per_formula_unit": 0.0, "site_moments_μB": {"Pu": [4.18, -4.18]}, "with_spin_orbit": {"sizes_of_spin_moments_μB": {"Pu": 3.91}}, "without_it_on_the_same_k_points": {"sizes_of_spin_moments_μB": {"Pu": 4.19}}, "list_of_orders": [{"order": "the ground state's order (spins opposed in all of the Pu–Pu pairs at 3.59 Å, all at 3.77 Å and all at 3.81 Å)", "energy_meV_per_magnetic_atom": -40}, {"order": "spins opposed in all of the Pu–Pu pairs at 3.59 Å, half at 3.77 Å and all at 3.81 Å", "energy_meV_per_magnetic_atom": -31}, {"order": "spins opposed in none of the Pu–Pu pairs at 3.59 Å, none at 3.77 Å and all at 3.81 Å", "energy_meV_per_magnetic_atom": -20}, {"order": "spins opposed in all of the Pu–Pu pairs at 3.59 Å, all at 3.77 Å and none at 3.81 Å", "energy_meV_per_magnetic_atom": -18.9}, {"order": "parallel spins", "energy_meV_per_magnetic_atom": 0}]}, "ground_state": {"method": "r²SCAN", "program": "dft", "energy_above_hull_meV_per_atom": 0}, "notes_on_the_results": {"notes": ["By their coarse meshes of k-points, the list's energies can be several meV off.", "Spins are opposed in all of the Pu–Pu pairs at 3.61 Å and in all at 3.77 Å.", "This is the lowest state found from 13 collinear starts. The list's distances and energies, per Pu, are from rougher runs with fewer k-points, on the structure relaxed from parallel spins. With the two compared states relaxed and with the full k-points, this state lies 45 meV per Pu below parallel spins. The list leaves out further states, from −12.8 up."]}}